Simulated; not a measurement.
{"property": "XPS core-level shifts at a defect", "host": "4H-SiC", "formula": "SiC", "space_group": "P6_3mc", "defect": "B on a site of Si", "symbol": "B_Si(-1)", "charge": -1, "series": ["Core-level shifts of the host's atoms around a guest on a site of Si in 4H-SiC"], "method": "Every value is calculated by DFT, and not measured, in the plane-wave PAW program VASP 6.6.1. The cell has 160 sites, on a lattice from r²SCAN in our DFT code, with one mean-value k-point, a cutoff of 410 eV and the PAW files B_GW, C and Si_GW. The start is the lowest state of this charge in an earlier search of many sites, shapes and spins, in r²SCAN and HSE06. Its relaxation is in the meta-GGA r²SCAN, as a closed shell. That state's bonds, charges and core levels are used to choose at most three atoms, within 5.5 Å of the defect. On that structure, r²SCAN, the screened hybrid HSE06 and the GGA PBEsol give each one's binding energy as the difference of two total energies (ΔSCF), without and with a whole core hole. Its electron leaves the cell, the valence electrons relax, and the atoms and the other core electrons are held. The hole has no spin, and there is no spin–orbit coupling. Such an energy holds a constant of the PAW file, so only its shift is given, from a reference in the same supercell. Our own code aligns each cell with the perfect one by its far atoms' core levels, and takes out the potential of a charged defect's images, as Kumagai and Oba's point charges (Phys. Rev. B 89, 195205) in the crystal's calculated static permittivity. Bader charges are from critic2, with the smooth valence density summed in the whole density's basins, so they can differ from all-electron ones. The warm-ups start from neutral atoms' density, which in a charged cell draws a harmless warning from VASP's mixer (BRMIX).", "definitions": "A positive shift is to a higher binding energy. It's that between two peaks of one sample, with one Fermi level, in the limit of few defects. A defect that moves the Fermi level also moves all the peaks together, which isn't counted. A charged defect's own potential is counted, with no screening by free carriers or by a nearby defect of the other sign. The initial-state part is from the Kohn–Sham core level in the ground state, and the screening part is the rest, which is negative where the electrons screen the hole better than at the reference. The final state is the one that an SCF with a closed shell reached, and there are no satellites, widths or intensities. Few atoms lie beside a dilute defect, so a shift doesn't show that its peak could be seen. A small v is a vacancy.", "lab_check": "This method missed its lab check, whose mark was a mean miss of 25%. On 36 shifts of a host's atom with one or two known bonds changed, r²SCAN's mean miss was 0.63 eV, or 56% of the measured shifts' mean size (59% in HSE06 and 52% in PBEsol). Of the 34 that were measured at 0.3 eV or more, it gave 33 the right sign and 1 almost no shift, but it gave the smaller shift of Si–H in silicon the wrong sign. All are lines of O, C, Si, Ge or As, so no metal's line was checked, and none was measured at a lone defect in a bulk crystal. They are of the same bond at a surface, at an interface or in a film, where its strain, screening and charge differ. Our shift was too large in 13 of the 14 where our defect was charged (mostly O–H), and too small in 15 of the 22 where it was neutral. On 6 shifts between two forms of a guest, mostly in heavily doped or implanted samples, r²SCAN's mean miss was 2.55 eV (89%), with every sign right. Most of that miss is from two shifts in SiO₂ between forms of opposite charge, which it made about 2.5 times too large.", "known_error": "In our tests in r²SCAN, a cell about twice as large moved 35 shifts at 16 charged defects by a mean 0.02 eV (1.5% of their mean size) and at most 0.08, and 12 shifts at 6 neutral ones by a mean 0.04 eV (6%) and at most 0.15, at a deep defect in silicon. A cutoff of 600 eV with harder PAW files for the light elements moved 20 shifts by a mean 0.01 eV (0.7%). Like atoms' core levels in the perfect cells differ by up to 0.04 eV, and mostly by under 0.01, so a shift of under 0.1 eV means little. Searching 61 defects again, with three times the random moves, found a lower state at 7 of their 183 stable charges (4%).", "notes": ["B's own line isn't given, as this defect is the reference for B's other forms in this crystal.", "In our tests on a few gas molecules, the frozen core of this PAW file for Si made Si 2p shifts about 10% larger than all-electron ΔSCF's in PySCF with bonds to F or Cl, and about 20% with bonds to O."], "lines": [{"line": "C 1s", "atom": "C5", "which": "the C whose bonds the defect changes most, or one of several such, which is on or near a site of its own, 1.8 Å from the nearest part of the defect", "neighbours_in_r²SCAN": "1 B at 1.78 Å and 3 Si at 1.88 Å", "Bader_charge_in_r²SCAN_e": -2.58, "against": "the line of C on the same kind of site in the perfect crystal", "shift_eV": {"r²SCAN": -0.66, "HSE06": -0.65, "PBEsol": -0.62}, "shift_from_the_mean_line_of_all_its_sites_eV": {"r²SCAN": -0.69, "HSE06": -0.68, "PBEsol": -0.64}, "agreement_between_methods": "The three methods agree on the sign. They span 0.04 eV, or 6% of their mean size.", "parts_in_r²SCAN_eV": {"initial_state": -0.6, "screening": -0.06}, "alignment_and_images_included_in_r²SCAN_eV": -0.41, "reference_sites_in_r²SCAN": [{"is_this_atom's": true, "share": 0.5, "neighbours": "4 Si at 1.88 to 1.90 Å", "Bader_charge_e": -2.73, "shift_from_the_mean_eV": -0.03}, {"share": 0.5, "neighbours": "4 Si at 1.89 Å", "Bader_charge_e": -2.73, "shift_from_the_mean_eV": 0.03}]}, {"line": "Si 2p", "atom": "Si9", "which": "of the Si at and around the defect, the one with the largest initial-state shift, which is on or near a site of its own, 3.0 Å from the nearest part of the defect", "neighbours_in_r²SCAN": "4 C at 1.88 to 1.91 Å", "Bader_charge_in_r²SCAN_e": 2.71, "against": "the line of Si on the same kind of site in the perfect crystal", "shift_eV": {"r²SCAN": -0.5, "HSE06": -0.5, "PBEsol": -0.48}, "shift_from_the_mean_line_of_all_its_sites_eV": {"r²SCAN": -0.48, "HSE06": -0.48, "PBEsol": -0.46}, "agreement_between_methods": "The three methods agree on the sign. They span 0.02 eV, or 4% of their mean size.", "parts_in_r²SCAN_eV": {"initial_state": -0.48, "screening": -0.02}, "alignment_and_images_included_in_r²SCAN_eV": -0.39, "reference_sites_in_r²SCAN": [{"share": 0.5, "neighbours": "4 C at 1.88 to 1.89 Å", "Bader_charge_e": 2.74, "shift_from_the_mean_eV": -0.02}, {"is_this_atom's": true, "share": 0.5, "neighbours": "4 C at 1.89 to 1.90 Å", "Bader_charge_e": 2.73, "shift_from_the_mean_eV": 0.02}]}], "structure_in_r²SCAN": {"shape": "One B lies on a 4-fold site of Si, with 4 C at 1.77 to 1.78 Å. The site of Si that holds B is of kind 2 of 2, which has 4 C at 1.89 to 1.90 Å in the perfect crystal.", "largest_force_eV_per_Å": 0.02, "triplet_above_the_closed_shell_at_this_structure_and_k_point_eV": 2.97, "nearest_and_most_shifted_atoms": {"columns": "atom, x, y and z (Å from the defect's middle), Bader charge (e), and initial-state shift (eV; C 1s and Si 2p) from its own site in the perfect crystal, or for one of the defect's own atoms from its reference", "rows": ["B1 0.000 0.000 0.000 +1.70 –", "C2 1.442 0.832 -0.587 -2.59 -0.58", "C3 -1.441 0.834 -0.586 -2.59 -0.58", "C4 0.002 -1.666 -0.587 -2.59 -0.58", "C5 0.000 0.000 1.783 -2.58 -0.60", "Si6 3.026 0.000 0.000 +2.71 -0.48", "Si7 1.514 2.621 0.001 +2.71 -0.48", "Si8 -1.515 0.876 -2.469 +2.72 -0.48", "Si9 -3.027 0.002 0.001 +2.71 -0.48", "Si10 -1.512 -2.622 0.000 +2.71 -0.48", "Si11 0.002 -1.753 -2.470 +2.72 -0.48", "Si12 1.518 0.876 -2.471 +2.72 -0.48", "Si13 -1.515 2.624 0.001 +2.71 -0.47", "Si14 1.515 -2.625 0.001 +2.71 -0.47", "Si15 -1.510 0.873 2.481 +2.72 -0.48", "Si16 0.001 -1.744 2.481 +2.72 -0.48", "Si17 1.511 0.872 2.481 +2.72 -0.48"]}, "primitive_cell_Å": ["3.0779 0.0000 0.0000", "-1.5390 2.6655 0.0000", "0.0000 0.0000 10.0772"], "supercell_matrix": [[0, 4, 0], [2, -1, -1], [-5, -2, 0]], "nearest_image_Å": 12.3}, "run_times": ["r²SCAN relaxation in VASP, with core levels and a triplet's single point (160 atoms): 277 s on 16 vCPUs (AMD EPYC).", "r²SCAN relaxation of the perfect cell in VASP, with core levels and Bader charges (160 atoms): 369 s on 16 vCPUs (AMD EPYC).", "r²SCAN single point in VASP, and its Bader charges in critic2, 2 runs (160 atoms): 228 to 231 s each on 16 vCPUs (AMD EPYC).", "r²SCAN single points without a core hole and with each, in VASP, from a semilocal warm-up, 3 runs (160 atoms): 379 to 752 s each on 16 vCPUs (AMD EPYC).", "HSE06 single point without a core hole, in VASP, from a semilocal warm-up, 2 runs (160 atoms): 400 to 651 s each on 16 vCPUs (AMD EPYC).", "HSE06 single point with a core hole, in VASP, from a semilocal warm-up, 6 runs (160 atoms): 397 to 1,061 s each on 16 vCPUs (AMD EPYC).", "PBEsol single points without a core hole and with each, in VASP, from a semilocal warm-up, 3 runs (160 atoms): 191 to 261 s each on 16 vCPUs (AMD EPYC).", "PBEsol single point without a core hole, in VASP, from a semilocal warm-up (160 atoms): 72 s on 16 vCPUs (AMD EPYC)."]}